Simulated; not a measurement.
{"formula": "Ce2Rh6P", "space_group": "Fm-3m", "property": "plasma frequency and Fermi velocity", "method": {"name": "r²SCAN", "program": "The DFT code and BoltzTraP2 26.3.1", "known_error": "In our tests on 28 metals, its plasma frequencies missed the measured ones by 13% in the median and were mostly too high, most of all in the magnets Fe and FeSn, at 1.7 and 2.6 times the measured."}, "notes": ["BoltzTraP2 interpolated the bands from 145 irreducible k-points. The sums over the Fermi surface are at 300 K, without spin–orbit coupling. The plasma frequency is Drude's, unscreened. All electrons are taken to have one mean free path λ, which isn't calculated. Correlations that make electrons heavier are left out.", "Where Ce's 4f states lie at the Fermi level, their correlation can make the real velocity and plasma frequency far lower.", "The remaining notes are on the crystal's structure and ground state.", "r²SCAN leaves the 4f electron of trivalent Ce at the Fermi level, which can make an insulator a metal. A partly filled 4f shell has several states in r²SCAN, and a calculation can end in one that is up to 0.1 eV per atom above the lowest."], "structure": {"cell": {"a": 8.408}, "sites": [["Ce", "8c", 0.25, 0.25, 0.25], ["Rh", "24e", 0.2655, 0, 0], ["P", "4a", 0, 0, 0]], "relaxed_in": "r²SCAN", "starting_structure": "a calculated one from the Alexandria database"}, "values": {"plasma_frequency_eV": 2.93, "rms_fermi_velocity_1e5_m_per_s": 2.89, "resistivity_times_mean_free_path_1e-16_ohm_m2": 18.2}, "ground_state": {"method": "r²SCAN", "program": "dft", "energy_above_hull_meV_per_atom": 0, "magnetic_order": "none"}, "notes_on_the_results": {"notes": ["On their own k-mesh, these sums have 0.65 states per eV and atom at the Fermi level."]}, "run_times": {"this_property": ["r²SCAN single point with band energies, 3 runs (9 atoms, 7×7×7 k-mesh): from 21 s (bands at 29 k-points) to 45 s (bands at 145 k-points) on 4 vCPUs (Intel Xeon), summing to 94 s.", "r²SCAN single point with band energies, 2 runs (9 atoms, 7×7×7 k-mesh, bands at 320 k-points): 15 to 16 s each on 16 vCPUs (Intel Xeon).", "BoltzTraP2, band interpolation and Boltzmann transport, 3 runs (9 atoms, 20 bands): from 6 s (29 irreducible k-points) to 10 s (145 irreducible k-points) on 4 vCPUs (AMD EPYC), summing to 24 s.", "Together these used 16 vCPU-minutes."]}}